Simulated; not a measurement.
{"film": "amorphous In–Ga–Zn oxide (In:Ga:Zn = 3:2:1)", "defect": "an oxygen vacancy", "series": "Oxygen vacancies in amorphous In–Ga–Zn oxide (In:Ga:Zn = 3:2:1), from site to site", "method": "Plane-wave PAW DFT in our DFT code, at the one k-point (¼, ¼, ¼) and at the film's own fixed lattice. r²SCAN found the structures, with the middle of a smooth cutoff at 330 eV in the searches and then at 540 eV. HSE06, DD-PBE0 and HISS are single points at those structures, at 510 eV. DD-PBE0 has 1/ε∞ = 0.267 of exact exchange, by the film's calculated ε∞, and HISS is a double range-separated hybrid. An even number of electrons was relaxed without spin, and then tested for a lower magnetic state in r²SCAN, but in the hybrids only at saddles with a narrow gap. \"HSE06, relaxed\" is no single point, but has each structure converged again in HSE06. At each charge DFT relaxed starting structures about the site, and for a full shell that stayed there a learned potential proposed more. The lowest form at the site was taken, which needn't be the lowest in the cell. Where hops were searched, it then settled, step by step, into any lower minimum that it reaches with its electrons kept, either over less than 0.2 eV or, if that minimum is no hop away, by a way no higher than its lowest hop. Values are for the settled form unless they say otherwise. A vacancy lies at that O site of the perfect film which is left over when all O are matched to those by the least movement, so it can move while trapped electrons stay on some of the same metals. An ionised one often settles at another site, and its main level then includes that move. Annealing, which wasn't done, would let an ionised one find lower sites and the glass close up further about it, and so raise its levels. A formation energy has the Fermi level at the conduction edge, counts O from ½O₂ and H from ½H₂ at rest, and has Kumagai and Oba's correction for a charge's images. A level (q/q′) is the Fermi level at which those charges tie. Levels are counted from the same method's conduction edge in the perfect cell, with its atoms at rest, so a negative one is in the gap and a positive one in the band. That edge is at Γ, from a 2×2×2 mesh. Electrons that spread over more than a quarter of the atoms are the band's, and give no value. Atoms' shares and charges, lengths and harmonic wavenumbers are r²SCAN's. A free energy adds the ideal gas and three modes for each atom that comes or goes, and no other change in the film's vibrations or edges. To see whether the glass itself had relaxed, each full shell's form was undone, with any missing O put back in the best of up to 25 holes. A form one hop away wasn't, and may include such a gain. It's the end of one of the lowest few hops, and others may end lower. In, Ga and Zn count as bonded to O within 2.65, 2.35 and 2.5 Å, and to H within 2.45, 2.2 and 2.25. A bond to O is broken or made if it passes that by 0.15 Å on both sides. Coordinates are in Å from the O, the vacant site, the H or the middle of two H.", "film's_making": "The film is modelled by 8 cubic, periodic and stoichiometric cells of 174 atoms, with no surface and no hydrogen of their own. A learned potential cooled each from a melt, at 10 K/ps from 1,900 to 700 K, at no pressure. r²SCAN relaxed the cells to zero pressure, though a cube keeps a shear stress of about 1 GPa, and aged them: it put a vacancy (neutral, and +2) or a proton at each O, or a hydride beside each metal atom, relaxed, undid that and relaxed again, and kept any form that was over 0.04 eV lower with no O–O or metal–metal bond. A wider search can still find lower ones. A sputtered or ALD film isn't made so, and its structure may differ.", "known_errors": "At 34 sites r²SCAN's search was repeated with twice the effort and another seed. Of their 60 forms, 49 kept their energy within 0.05 eV. Seven came out lower, by up to 0.4 eV (about 30% of r²SCAN's gap), and four higher, by up to 0.75. Forms in five compositions were relaxed again in cells eight times as large, in r²SCAN at the lower cutoff and with no new search. Some bare vacancies then gave their electrons to the band, and fell by 0.4 to 1.5 eV (30% of r²SCAN's gap or more), so the small cell can hold forms that a film wouldn't. They were all three neutral ones whose filled level lay within 0.3 eV of the conduction edge, three of 13 from there to 0.7, and seven of nine at +1 within 0.6, but none of 13 deeper forms. With electrons kept at the defect, 39 levels moved by 0.05 eV (root mean square; 4% of that gap), and 81 formation energies by 0.06, but 20 others, in which more than five atoms move over 0.5 Å, by 0.18 (15%). At the same structures, 16 r²SCAN levels differed in VASP by 0.04 eV, and 40 formation energies by 0.07 (root mean squares; 3 and 5% of the gap). From each method's conduction edge, 29 levels lay on average 0.57 eV higher in r²SCAN than in the RPA with G₀W₀'s edge, and 0.40 higher in HSE06 (19 and 14% of G₀W₀'s gap). DD-PBE0's and HISS's differed from the RPA's by 2 and 5% of it (root mean squares), though their gaps are 17% wider. Where the ionised vacancy barely stays at its site, how far it settles depends on the search. ", "lab_check": "We found no measured thermodynamic level or formation energy of this defect in an amorphous film, so those and their trends with composition are unchecked. In crystalline ZnO, each method makes the vacancy deep, with no stable +1 charge, as is observed. Its filled level's depth there was 32% (1.0 eV) less than its absorption peak's energy in HSE06, which misses our bar of 0.8 eV, and 9 to 11% less in DD-PBE0 and HISS. With no bar set, 53 neutral vacancies' filled levels in amorphous InGaZnO₄ were compared with the mean optical depths of states in two sorts of transistor, which were put down to vacancies only by comparison with DFT. On average HSE06's were 17 and 31% too shallow, DD-PBE0's 36 and 13% too deep, and HISS's within 15%. HSE06's gap of amorphous InGaZnO₄ is 21% under measured ones, and DD-PBE0's and HISS's are 8 to 9% over.", "cell": {"atoms": "In36 Ga24 Zn12 O102", "side_Å": 12.99, "film's_density_g/cm³": 6.15}, "site": "cell 3, site 129 (InGaZn2), an O that was chosen at random, apart from its cell's others", "that_O_in_the_perfect_film": {"its_metals_(and_how_many_O_each_has)": "Ga at 1.83 Å (4 O), Zn at 1.94 Å (4 O), Zn at 2.14 Å (4 O), In at 2.29 Å (6 O)", "Bader_charge_e": -1.28, "electron's_potential_energy_over_the_mean_at_O_eV": -0.24, "atoms_within_3.5_Å_xyz": "O 0.00 0.00 0.00; Ga 1.19 -1.38 0.11; Zn 0.47 1.17 -1.47; Zn -2.08 -0.01 -0.48; In 0.93 1.18 1.73; O 0.10 -2.27 1.34; O -1.35 0.22 -2.30; O 1.16 2.41 -0.02; O 2.62 -0.42 1.12; O -2.27 1.85 0.11; O 0.52 -0.37 3.09; Ga -0.99 -1.47 2.73; O 2.27 -2.23 -1.06; O -0.73 2.39 2.31"}, "cell's_gap_eV": {"r²SCAN": 1.45, "HSE06": 2.5, "DD-PBE0": 3.36, "HISS": 3.44, "HSE06, relaxed": 2.59}, "calculated_static_permittivity_in_the_correction": 14.0, "charges": [{"charge": "+2", "starting_structures": "26, of which 4 went to another place or bonding", "has_settled_at_another_O_site": {"its_metals_(and_how_many_O_each_has)": "Ga at 1.87 Å (4 O), Ga at 1.94 Å (5 O), In at 2.07 Å (5 O)", "Bader_charge_e": -1.32, "electron's_potential_energy_over_the_mean_at_O_eV": -0.18}, "from_the_chosen_site_Å": 2.64, "film's_change": {"furthest_move": "O by 2.45 Å", "move_over_0.5_Å": "9 O, 2 Zn, 2 Ga and 2 In", "bonds_broken": "4 In–O, 4 Ga–O and 3 Zn–O", "bonds_made": "3 In–O, 5 Ga–O and 5 Zn–O"}, "atoms_within_3.5_Å_xyz": "O 0.44 -1.20 -1.42; O 0.33 1.43 1.30; In -1.19 -1.94 -0.12; Ga -1.29 0.76 1.75; Ga 0.77 0.53 -2.17; O -0.02 1.97 -1.44; O -2.42 -0.55 0.88; O 2.37 -1.19 0.60; In 2.33 0.66 1.51; O -0.17 -2.64 1.52; O -0.98 -0.34 3.20; O 2.74 1.94 -0.15; In 1.02 3.23 0.26; In 2.70 -1.59 -1.43; O -2.04 -1.96 -2.05", "formation_energy_eV": {"r²SCAN": 2.03, "HSE06": 2.2, "DD-PBE0": 2.99, "HISS": 3.37, "HSE06, relaxed": 2.29}, "of_which_the_images'_correction_in_r²SCAN_eV": 0.34, "formation_energy_at_the_chosen_site,_before_it_settles_eV": {"r²SCAN": 2.97, "HSE06": 3.13, "DD-PBE0": 3.92, "HISS": 4.24, "HSE06, relaxed": 3.21}}, {"charge": "+1", "starting_structures": "4, of which 1 gave electrons to the conduction band", "trapped_electrons": {"of_the_highest_filled_level": "Zn with 3 O has 20% (and gains 0.31 e), Ga with 4 O has 18% (and gains 0.37 e)", "closest_of_those_metals": "Zn–Ga at 2.48 Å, against 3.09 in the perfect film"}, "film's_change": {"furthest_move": "O by 1.50 Å", "move_over_0.5_Å": "2 O, 1 Ga and 1 Zn", "bonds_broken": "1 In–O, 2 Ga–O and 1 Zn–O", "bonds_made": "1 In–O, 1 Ga–O and 2 Zn–O"}, "trapped_electrons'_Kohn–Sham_level_eV": {"r²SCAN": -0.6, "HSE06": -1.19, "DD-PBE0": -2.0, "HISS": -1.88, "HSE06, relaxed": -1.2}, "formation_energy_eV": {"r²SCAN": 3.16, "HSE06": 3.24, "DD-PBE0": 3.65, "HISS": 3.95, "HSE06, relaxed": 3.29}, "of_which_the_images'_correction_in_r²SCAN_eV": 0.09}, {"charge": "0", "starting_structures": "33, of which 9 gave electrons to the conduction band", "trapped_electrons": {"of_the_highest_filled_level": "Ga with 3 O has 21% (and gains 0.67 e), Zn with 3 O has 20% (and gains 0.45 e)", "closest_of_those_metals": "Ga–Zn at 2.34 Å, against 3.09 in the perfect film"}, "film's_change": {"furthest_move": "Ga by 1.03 Å", "move_over_0.5_Å": "1 Ga, 1 O and 1 Zn", "bonds_broken": "1 In–O, 1 Ga–O and 1 Zn–O", "bonds_made": "1 In–O, 1 Ga–O and 1 Zn–O"}, "atoms_within_3.5_Å_xyz": "Ga 0.72 -1.36 -0.81; Zn 1.23 0.85 -1.38; O -0.35 -1.98 0.66; In 1.10 1.17 1.81; Zn -2.43 0.00 -0.63; O 1.20 2.29 0.00; O -1.48 -0.01 -2.26; O -2.26 1.77 0.11; O 0.44 -0.53 2.81; O 2.80 -0.17 1.36; Ga -1.15 -1.50 2.53; O -0.66 2.36 2.29; O 2.36 -2.25 -1.18; In -0.64 3.41 0.41", "trapped_electrons'_Kohn–Sham_level_eV": {"r²SCAN": -0.58, "HSE06": -1.16, "DD-PBE0": -1.94, "HISS": -1.72, "HSE06, relaxed": -1.28}, "formation_energy_eV": {"r²SCAN": 3.02, "HSE06": 2.81, "DD-PBE0": 2.85, "HISS": 3.11, "HSE06, relaxed": 2.81}}], "level_(+2/0)_from_the_conduction_edge_eV": {"r²SCAN": 0.5, "HSE06": 0.3, "DD-PBE0": -0.07, "HISS": -0.13, "HSE06, relaxed": 0.26}, "stable_charge_at_the_conduction_edge,_before_any_hop": {"r²SCAN": "+2", "HSE06": "+2", "DD-PBE0": "0", "HISS": "0", "HSE06, relaxed": "+2"}, "those_methods_agree_on_it": false, "levels_with_every_charge_at_the_chosen_site_eV": {"(+2/0)": {"r²SCAN": 0.02, "HSE06": -0.16, "DD-PBE0": -0.53, "HISS": -0.57, "HSE06, relaxed": -0.2}, "(+2/+1)": {"r²SCAN": 0.19, "HSE06": 0.11, "DD-PBE0": -0.26, "HISS": -0.29, "HSE06, relaxed": 0.09}, "(+1/0)": {"r²SCAN": -0.14, "HSE06": -0.43, "DD-PBE0": -0.8, "HISS": -0.84, "HSE06, relaxed": -0.48}}, "correlation_energy_U_there,_the_second_electron's_level_less_the_first's_eV": {"r²SCAN": -0.33, "HSE06": -0.54, "DD-PBE0": -0.54, "HISS": -0.54, "HSE06, relaxed": -0.57}, "notes": ["At charge +2, the film doesn't go back once the defect is undone, but in r²SCAN stays 0.24 eV over where it began.", "At charge +1, in r²SCAN, the highest filled level lies over the conduction edge or within 0.6 eV of it, so in a larger cell the band may take its electrons."], "note_on_the_runs": "A run of rough relaxations has up to four, with the time of all and the steps of the longest.", "run_times": ["rough r²SCAN relaxations of a search, in our DFT code, 31 runs (173 to 174 atoms): 66 to 718 s each on 8 vCPUs (AMD EPYC, Intel Xeon).", "relaxations with a learned potential, and not DFT, 2 runs (173 atoms): 6 to 8 s each on one shared H100.", "rough r²SCAN relaxations of a search, in our DFT code, 18 runs (173 to 174 atoms): 159 to 979 s each on 4 vCPUs (AMD EPYC, Intel Xeon).", "r²SCAN relaxation and single point, in our DFT code, 6 runs (173 to 174 atoms): 190 to 1,282 s each on 8 vCPUs (AMD EPYC, Intel Xeon).", "single points in HSE06, DD-PBE0, HISS, with the search for lower states, in our DFT code, 4 runs (173 atoms): 58 to 180 s each on one H100.", "HSE06 relaxation and single point, in our DFT code, 4 runs (173 atoms): 23 to 73 s each on one H100.", "the molecule O₂ in each method, in our DFT code (2 atoms): 291 s on 8 vCPUs (AMD EPYC).", "r²SCAN force constants by finite differences, in our DFT code (174 atoms): 171 s on 8 vCPUs (AMD EPYC).", "single points in HSE06, DD-PBE0, HISS, with the search for lower states, in our DFT code (174 atoms): 47 s on one H200.", "HSE06 relaxation and single point, in our DFT code (174 atoms): 20 s on one H200.", "single points in r²SCAN, HSE06, DD-PBE0, HISS, with the search for lower states, in our DFT code (174 atoms): 126 s on one H200.", "single points in HSE06, with the search for lower states, in our DFT code (174 atoms): 36 s on one H200."]}